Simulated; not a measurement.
{"formula": "K2PbO3", "space_group": "Cmc2_1", "property": "dielectric response", "method": {"name": "r²SCAN perturbation theory, at 0 K", "program": "dft", "known_error": "In our tests of r²SCAN on salts of Pb or Bi, without spin–orbit coupling, the static permittivity was typically 17% from the measured one and up to 68% (12 crystals), and no electronic permittivity under 10 was compared with a measurement."}, "notes": ["r²SCAN can greatly overstate the polar distortion of a salt of Pb or Bi, and the frequencies and the static permittivity may then be well off.", "The indices and the reflectance, at normal incidence, hold well below the gap and above the vibrations, and the polarisability is by Clausius and Mossotti's relation. A single permittivity is a mean over directions, and the single index and the reflectance follow from the mean electronic permittivity. The principal indices are listed lowest first, and the birefringence is their spread.", "Tensors have x along a and y in the plane of a and b, and a Born tensor is that of the atom at its site's listed position, with a row for each direction of the field. An element's sites are numbered in the structure's order.", "The listed frequencies are harmonic, at Γ and transverse, with each degenerate set given once. Stability away from Γ wasn't calculated.", "The static permittivity is for a cell that keeps its shape, so it leaves out any part from a piezoelectric strain.", "The remaining notes are on the crystal's structure and ground state.", "A real form can lie above another if it is made at high pressure or temperature. DFT can also misrank two forms, as r²SCAN puts rutile above anatase, and hcp Co above bcc.", "The gap in r²SCAN is typically 20 to 30% too narrow, by our tests."], "values": {"static_permittivity": 8.52, "electronic_permittivity": 3.43, "ionic_permittivity": 5.09, "refractive_index": 1.85, "principal_refractive_indices": [1.735, 1.799, 2.01], "birefringence": 0.275, "reflectance_below_the_gap": 0.089, "electronic_polarisability_Å3_per_formula_unit": 11.9, "static_permittivity_tensor": [[6.74, 0, 0], [0, 7.75, 0], [0, 0, 11.1]], "electronic_permittivity_tensor": [[3.01, 0, 0], [0, 3.23, 0], [0, 0, 4.04]], "born_charges_e": [{"site": "K", "mean": 1.18, "tensor": [[1.27, -0.15, -0.01], [-0.04, 1.17, 0.12], [-0.1, -0.03, 1.09]]}, {"site": "Pb", "mean": 3.23, "tensor": [[2.21, 0, 0], [0, 2.89, 0.05], [0, -0.43, 4.58]]}, {"site": "O1", "mean": -1.75, "tensor": [[-1.38, 0, 0], [0, -2.28, -0.16], [0, 0.09, -1.59]]}, {"site": "O2", "mean": -1.92, "tensor": [[-1.69, 0.12, -0.07], [0.14, -1.47, -0.32], [-0.06, -0.5, -2.59]]}], "infrared_active_frequencies_cm-1": [76, 98, 100, 107, 118, 130, 136, 140, 156, 161, 162, 170, 186, 226, 232, 236, 275, 298, 365, 417, 468, 492, 499, 578, 594], "permittivity_that_each_adds": [0.12, 0.02, 0.04, 0.07, 0.41, 0.12, 0.2, 0.22, 0.14, 0.23, 0.18, 0.0, 0.02, 1.04, 0.37, 0.39, 0.13, 0.0, 0.84, 0.32, 0.03, 0.0, 0.08, 0.1, 0.01], "other_optical_frequencies_cm-1": [79, 102, 129, 138, 171, 231, 369, 451], "highest_polar_longitudinal_frequency_cm-1": 617}, "structure": {"cell": {"a": 10.632, "b": 6.966, "c": 6.007}, "sites": [["K", "8b", 0.1627, 0.1381, 0], ["Pb", "4a", 0, 0.4007, 0.4679], ["O", "4a", 0, 0.1251, 0.3581], ["O", "8b", 0.1332, 0.4656, 0.733]], "relaxed_in": "r²SCAN", "starting_structure": "a calculated one from the Materials Project"}, "ground_state": {"method": "r²SCAN", "program": "dft", "energy_above_hull_meV_per_atom": 29, "magnetic_order": "none"}, "notes_on_the_results": {"notes": ["Of the 5.09 that the ions add to the mean permittivity, 1.04 comes from the vibration at 226 cm⁻¹ (kinetic energy 91% O), 0.84 from that at 365 cm⁻¹ (93% O) and 0.41 from that at 118 cm⁻¹ (76% K and 18% Pb). The lowest vibration that adds 0.1 or more is at 76 cm⁻¹ (53% K, 25% Pb and 22% O), and adds 0.12. The polar vibrations' mean frequency, weighted by what each adds and taken over inverse squares, is 178 cm⁻¹.", "The lowest optical vibration's kinetic energy is 53% K, 25% Pb and 22% O, and the highest one's 94% O.", "The remaining notes are on the crystal's structure and ground state.", "The crystal lies 29 meV per atom above another structure of this formula, a measured one (COD 1527292) in space group P6_3/mcm."]}, "run_times": {"this_property": ["r²SCAN DFPT Γ-point phonons, permittivity and Born charges with their ground state (12 atoms, 72 k-points, further k-points of its own for the field's response): 92 s on 4 vCPUs (AMD EPYC 9R45)."]}}